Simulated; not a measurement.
{"formula": "Bi3Te4", "space_group": "Cmmm", "property": "plasma frequency and Fermi velocity", "method": {"name": "r²SCAN+rVV10", "program": "The DFT code and BoltzTraP2 26.3.1", "known_error": "In our tests on 28 metals, its plasma frequencies missed the measured ones by 13% in the median and were mostly too high, most of all in the magnets Fe and FeSn, at 1.7 and 2.6 times the measured."}, "notes": ["BoltzTraP2 interpolated the bands from 366 irreducible k-points. The sums over the Fermi surface are at 300 K, without spin–orbit coupling. The plasma frequency is Drude's, unscreened. All electrons are taken to have one mean free path λ, which isn't calculated. Correlations that make electrons heavier are left out."], "values": {"plasma_frequency_eV": 5.24, "rms_fermi_velocity_1e5_m_per_s": 9.78, "resistivity_times_mean_free_path_1e-16_ohm_m2": 19.1, "lowest_plasma_frequency_eV": 5.03, "highest_plasma_frequency_eV": 5.46, "resistivity_times_mean_free_path_along_best_axis_1e-16_ohm_m2": 18.6, "resistivity_times_mean_free_path_along_worst_axis_1e-16_ohm_m2": 19.8}, "structure": {"cell": {"a": 9.014, "b": 12.466, "c": 4.445}, "sites": [["Bi", "2a", 0, 0, 0], ["Bi", "4f", 0.25, 0.25, 0.5], ["Te", "4h", 0.2494, 0, 0.5], ["Te", "4i", 0, 0.2547, 0]], "relaxed_in": "r²SCAN+rVV10", "starting_structure": "a calculated one from the Alexandria database"}, "ground_state": {"method": "r²SCAN+rVV10", "program": "dft", "energy_above_hull_meV_per_atom": 75, "magnetic_order": "none"}, "notes_on_the_results": {"notes": ["The plasma frequency is 5.46 eV along a, 5.24 along c and 5.03 along b, with a root mean square of 5.24. On their own k-mesh, these sums have 0.39 states per eV and atom at the Fermi level.", "The resistivity times λ is 18.6 × 10⁻¹⁶ Ω m² along a, 18.9 along b and 19.8 along c, with a harmonic mean of 19.1."]}, "run_times": {"this_property": ["r²SCAN+rVV10 single point with band energies, 5 runs (7 atoms, 225 k-points): from 8 s (bands at 63 k-points) to 17 s (bands at 320 k-points) on 16 vCPUs (AMD EPYC), summing to 64 s.", "BoltzTraP2, band interpolation and Boltzmann transport, 3 runs (7 atoms, 3 bands): from 8 s (63 irreducible k-points) to 9 s (366 irreducible k-points) on 4 vCPUs (Intel Xeon), summing to 25 s.", "Together these used 19 vCPU-minutes."]}}